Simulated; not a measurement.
{"formula": "TiNi7Sb2As2", "space_group": "I4/mmm", "property": "optical response and colour of a metal", "method": {"name": "r²SCAN", "program": "dft", "known_error": "In our tests on 21 metals, its reflectance near 633 nm missed the measured one by 4 percentage points in the median, but by 19 to 28 in copper, TiN and AuAl₂, and in an earlier test by 38 in VN."}, "notes": ["The spectrum is that of independent particles, without local fields or spin–orbit coupling. The free electrons' damping isn't calculated, but taken as 0.1 eV. The transitions between bands are smeared by 0.1 eV, and their lifetimes, which would smooth peaks and dips, are left out.", "A reflectance is a flat surface's at normal incidence, and the colour is that of its mirror reflection in daylight. They and ε are means over polarisations. The film is free-standing and has that mean ε, and the sunlight is AM1.5G. The sphere is far smaller than the wavelength, and a value for a range is a mean over photon energy.", "The lowest plasmon is taken as the first energy at which ε₁ rises through zero with an ε₂ under 2, or under 5 if that zero is sharp. The strongest peak of energy loss can lie far higher. Over 8 eV ε₁ often grazes zero, so the plasmon can be many eV wide, and another zero could have counted. Its energy hasn't been tested against measurement."], "values": {"unscreened_plasma_energy_of_free_electrons_eV": 4.25, "least_unscreened_plasma_energy_over_polarisations_eV": 1.62, "polarisation_of_plasmon_and_onset": "across c", "lowest_plasmon_eV": 16.85, "interband_onset_eV": null, "reflectance_percent": {"450 nm": 56, "550 nm": 62, "633 nm": 64, "650 nm": 66}, "permittivity_at_633_nm": {"ε1": -9.4, "ε2": 23}, "interband_ε2": {"0.5 eV": 71, "0.75 eV": 60, "1 eV": 40, "1.25 eV": 41, "1.5 eV": 40, "2 eV": 22, "3 eV": 16, "5 eV": 7.6}, "plasmonic_quality_−ε1/ε2_at_633_nm": 0.41, "colour_CIELAB": {"L*": 82, "a*": 0, "b*": 5, "C*": 5}, "sunlight_absorbed_by_an_opaque_piece_percent": 36, "daylight_through_a_10_nm_film_percent": 22, "width_of_hyperbolic_range_eV": 0.0, "absorption_of_a_small_sphere_in_water_um2_per_um3": {"400 to 700 nm": 14, "700 to 1350 nm": 3.7}, "mean_interband_ε2_from_800_to_2500_nm": 49}, "structure": {"cell": {"a": 3.598, "c": 28.31}, "sites": [["Ti", "2a", 0, 0, 0], ["Ni", "2b", 0, 0, 0.5], ["Ni", "4e", 0, 0, 0.3038], ["Ni", "8g", 0, 0.5, 0.0629], ["Sb", "4e", 0, 0, 0.2123], ["As", "4e", 0, 0, 0.3851]], "relaxed_in": "r²SCAN", "starting_structure": "a calculated one from the Alexandria database"}, "ground_state": {"method": "r²SCAN", "program": "dft", "energy_above_hull_meV_per_atom": 78, "magnetic_order": "none"}, "notes_on_the_results": {"notes": ["The free electrons' plasma energy is 4.25 eV (5.1 across c and 1.6 along c). The plasmon is given for light polarised across c, where the crystal conducts best. With the transitions between bands, the lowest plasmon lies at 16.85 eV, where that polarisation's ε₁ rises through zero and ε₂, with the free electrons' part, is 0.82.", "For light polarised across c, the ε₂ of the transitions between bands is already over 1 at 0.3 eV, the lowest energy that is looked at, so no onset is given. A clear window, in which it stays under 1 just above the plasmon, is looked for only where the plasmon lies under 5 eV.", "At 633 nm, by axis, ε is −13 + 24i across c and −1.9 + 21i along c. Depending on the polarisation, it reflects 68% across c and 56% along c, a contrast of 12 points.", "The absorption of a small sphere of it in water has no strong, clear peak between 0.5 and 5 eV, but rises to 72 μm² per μm³ by 5 eV. The sphere's plasmon needs ε₁ near −3.5 and a small ε₂.", "From 2.08 eV to 3.06 eV, ε₁ is negative for one polarisation and positive for another, and that is the widest of several such stretches. But to count as hyperbolic it has to be larger in size than ε₂ in both, and no such range is 0.05 eV wide. Within that stretch it comes nearest at 2.52 eV, where ε is −6.6 + 14i across c and 4.4 + 18i along c."]}, "run_times": {"this_property": ["r²SCAN single point with independent-particle optics (12 atoms, 324 k-points, 162-point k-mesh for the optics, 200 bands, k·p interpolation between the k-points): 2.9 min on 4 vCPUs (Intel Xeon)."]}}